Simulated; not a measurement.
{"material": "amorphous Zn₀.₈Ta₀.₂O₁.₃ on monolayer WS₂", "family": "amorphous insulators on monolayer channels", "design": {"channel": "WS2", "host": "Zn", "guest": "Ta", "share": 0.2, "nitrogen": 0}, "what": "one cell of amorphous Zn₀.₈Ta₀.₂O₁.₃", "formula": "Ta10Zn40O65", "method": "Quenched from the melt with the learned potential PET-MAD, which also gave the vibrations, and relaxed with its cell in r²SCAN (our DFT code). The gap with vibrations is from one snapshot, so its difference from the gap at rest is noisy. A gap is at Γ. It passes over one filled level for every 20 anions, and up to as many empty ones that are spread over fewer than ten atoms. The optical permittivity is from r²SCAN in VASP.", "check_against_measurements": {"summary": "This method failed its check, against 20 barriers for holes by photoemission on MoS₂ and WS₂ of one or more layers. A change of insulator was 1.31 eV off (root mean square), where 0.5 was allowed and predicting no change gives 1.28. The values were 1.0 eV off, and the worst, one each of TiO₂ and ZnO, 2.5 eV. Three changes of channel on silica were 0.95 eV off, against 0.57. Six conduction edges by internal photoemission were from 0.4 eV too low to 1.4 eV too high. These figures are from before hydrogen was tethered to the anions in the melt. The channel's gap, which the barrier for electrons subtracts, is unchecked, as are the density, the permittivity and the bonds.", "properties": {}}, "caveats": ["By our own rule, a cell is partly crystallised if its cations' strongest Bragg peak is over half a perfect crystal's. Glassy ones have 0.15 to 0.4 of it, and some lie between.", "The hybrid's gaps of these glasses can miss those of real films by about 2 eV either way. Silica's is 9.9 eV against a measured 8.9 (Afanas'ev and Stesmans, 2000)."], "quench_ps": 14.1, "partly_crystallised": false, "density_g_cm3": 5.996, "optical_permittivity_zz": 3.858, "gap_ev": {"r2scan": 2.447, "hse06": 3.675, "dielectric_dependent_pbe0": 4.503, "dielectric_dependent_pbe0_with_vibrations": 4.263}, "cations": {"Ta": {"anions_around": 5.6, "median_bond_angstrom": 1.967}, "Zn": {"anions_around": 4.05, "median_bond_angstrom": 1.985}}, "largest_force_left_ev_angstrom": 0.02, "structure_from_learned_potential": {"lattice_angstrom": [[11.531, 0.0, 0.0], [0.0, 11.531, 0.0], [0.0, 0.0, 11.531]], "sites_fractional": [["O", 0.7578, 0.3414, 0.4487], ["Zn", 0.8708, 0.4723, 0.4334], ["Zn", 0.4094, 0.4861, 0.6465], ["O", 0.5449, 0.1009, 0.4745], ["Zn", 0.2693, 0.2026, 0.1938], ["O", 0.8837, 0.9524, 0.6364], ["Zn", 0.609, 0.4119, 0.4936], ["Zn", 0.2319, 0.0879, 0.4244], ["O", 0.075, 0.8742, 0.366], ["O", 0.9502, 0.9671, 0.1515], ["O", 0.372, 0.1794, 0.3391], ["O", 0.8873, 0.7121, 0.689], ["O", 0.6048, 0.2494, 0.2558], ["O", 0.9023, 0.7315, 0.2026], ["O", 0.1532, 0.0303, 0.7957], ["Zn", 0.112, 0.9551, 0.2116], ["Zn", 0.9463, 0.0549, 0.0089], ["O", 0.4988, 0.4953, 0.2053], ["O", 0.6761, 0.0106, 0.2895], ["Zn", 0.8259, 0.8193, 0.561], ["Zn", 0.9525, 0.8156, 0.0561], ["Ta", 0.6767, 0.716, 0.931], ["Zn", 0.6413, 0.4511, 0.7809], ["Zn", 0.2013, 0.6749, 0.6921], ["Zn", 0.2052, 0.7104, 0.1652], ["O", 0.2457, 0.5109, 0.6728], ["Ta", 0.6291, 0.5913, 0.2359], ["Zn", 0.9139, 0.0782, 0.5454], ["Zn", 0.423, 0.318, 0.8802], ["Zn", 0.309, 0.3155, 0.4409], ["O", 0.3551, 0.6844, 0.4123], ["O", 0.5697, 0.5767, 0.4083], ["O", 0.1297, 0.6999, 0.5441], ["O", 0.9341, 0.1185, 0.3866], ["O", 0.2432, 0.4534, 0.366], ["Ta", 0.1714, 0.897, 0.9186], ["O", 0.4702, 0.0094, 0.1978], ["O", 0.5788, 0.3146, 0.9812], ["O", 0.107, 0.2939, 0.1591], ["Zn", 0.2907, 0.437, 0.0683], ["O", 0.7312, 0.2926, 0.7719], ["Ta", 0.699, 0.2251, 0.9121], ["O", 0.6161, 0.7532, 0.2698], ["O", 0.9403, 0.2084, 0.6428], ["Ta", 0.5316, 0.1157, 0.3168], ["O", 0.1302, 0.7799, 0.0242], ["O", 0.8391, 0.8657, 0.3947], ["O", 0.7573, 0.4977, 0.2662], ["Zn", 0.2007, 0.5899, 0.4476], ["Zn", 0.3988, 0.5131, 0.3443], ["Ta", 0.971, 0.3343, 0.0472], ["Ta", 0.0283, 0.2322, 0.306], ["O", 0.5895, 0.0988, 0.8731], ["O", 0.1829, 0.0137, 0.0443], ["O", 0.488, 0.4093, 0.7652], ["Zn", 0.0374, 0.162, 0.7717], ["O", 0.3626, 0.2973, 0.1068], ["Zn", 0.8506, 0.0033, 0.2847], ["Zn", 0.7367, 0.6313, 0.6589], ["O", 0.098, 0.6482, 0.3083], ["O", 0.2792, 0.43, 0.9036], ["Zn", 0.2462, 0.9586, 0.6766], ["Zn", 0.7647, 0.3115, 0.2839], ["O", 0.9939, 0.9123, 0.9077], ["O", 0.5071, 0.8652, 0.4543], ["Zn", 0.3454, 0.9407, 0.1104], ["Ta", 0.1564, 0.4423, 0.8015], ["O", 0.1404, 0.2987, 0.7286], ["O", 0.8647, 0.6958, 0.9761], ["O", 0.6732, 0.6167, 0.0781], ["O", 0.5257, 0.7109, 0.8824], ["O", 0.4406, 0.4056, 0.4946], ["Zn", 0.6864, 0.9691, 0.9117], ["O", 0.6678, 0.7439, 0.5518], ["Ta", 0.506, 0.7061, 0.4974], ["O", 0.0339, 0.4145, 0.9182], ["Zn", 0.1977, 0.1556, 0.9434], ["O", 0.6629, 0.855, 0.0347], ["O", 0.8969, 0.6406, 0.4511], ["Zn", 0.8557, 0.5925, 0.113], ["O", 0.1536, 0.2358, 0.4579], ["O", 0.896, 0.2417, 0.1987], ["O", 0.3503, 0.9091, 0.9445], ["Zn", 0.8939, 0.8713, 0.7795], ["O", 0.2341, 0.8074, 0.7826], ["Zn", 0.9948, 0.6099, 0.6027], ["O", 0.0688, 0.5889, 0.7805], ["O", 0.3428, 0.1787, 0.8854], ["Zn", 0.4163, 0.8007, 0.8023], ["O", 0.9563, 0.4463, 0.5899], ["Zn", 0.2447, 0.8272, 0.4023], ["O", 0.4439, 0.667, 0.6395], ["O", 0.8174, 0.3185, 0.9975], ["O", 0.1543, 0.1093, 0.2732], ["O", 0.2266, 0.5545, 0.1448], ["O", 0.6994, 0.4761, 0.621], ["Zn", 0.4607, 0.987, 0.5598], ["Zn", 0.4315, 0.0466, 0.8542], ["Zn", 0.5208, 0.3374, 0.1353], ["Zn", 0.1081, 0.4849, 0.245], ["O", 0.2582, 0.8555, 0.2266], ["Ta", 0.9694, 0.7477, 0.3478], ["O", 0.4194, 0.9495, 0.7146], ["O", 0.7962, 0.0926, 0.9516], ["Zn", 0.67, 0.8646, 0.3939], ["O", 0.2804, 0.9611, 0.5125], ["O", 0.0327, 0.1887, 0.9508], ["Zn", 0.9181, 0.6209, 0.8406], ["Zn", 0.6008, 0.8985, 0.1747], ["Zn", 0.0608, 0.3172, 0.5724], ["O", 0.0034, 0.3829, 0.3591], ["O", 0.7338, 0.8339, 0.8243], ["Zn", 0.8187, 0.3401, 0.627], ["O", 0.7322, 0.5837, 0.8332], ["O", 0.965, 0.4735, 0.1333]]}, "structure_after_r2scan": {"lattice_angstrom": [[11.375, -0.126, 0.186], [-0.126, 11.657, 0.108], [0.186, 0.108, 11.419]], "sites_fractional": [["O", 0.7702, 0.3508, 0.4343], ["Zn", 0.8974, 0.4569, 0.4544], ["Zn", 0.3975, 0.4038, 0.6479], ["O", 0.5217, 0.1051, 0.4485], ["Zn", 0.2954, 0.2325, 0.142], ["O", 0.8536, 0.9657, 0.6428], ["Zn", 0.6292, 0.4249, 0.489], ["Zn", 0.2527, 0.0911, 0.4007], ["O", 0.0401, 0.8527, 0.3773], ["O", 0.9241, 0.9457, 0.1612], ["O", 0.3722, 0.1933, 0.2913], ["O", 0.9082, 0.7037, 0.7164], ["O", 0.6168, 0.2526, 0.2379], ["O", 0.8037, 0.7177, 0.2384], ["O", 0.162, 0.0425, 0.7976], ["Zn", 0.0861, 0.9434, 0.224], ["Zn", 0.9525, 0.0318, 0.0095], ["O", 0.5192, 0.4989, 0.2403], ["O", 0.6697, 0.0158, 0.2716], ["Zn", 0.7644, 0.8493, 0.5817], ["Zn", 0.8407, 0.8169, 0.092], ["Ta", 0.6589, 0.7047, 0.929], ["Zn", 0.6319, 0.428, 0.7777], ["Zn", 0.2463, 0.6765, 0.6836], ["Zn", 0.1612, 0.7239, 0.1534], ["O", 0.2583, 0.4963, 0.6449], ["Ta", 0.6467, 0.6071, 0.2456], ["Zn", 0.9048, 0.0873, 0.5483], ["Zn", 0.4186, 0.3179, 0.9253], ["Zn", 0.3422, 0.3282, 0.3972], ["O", 0.3825, 0.662, 0.4201], ["O", 0.6148, 0.5955, 0.4226], ["O", 0.1609, 0.695, 0.5329], ["O", 0.9285, 0.1229, 0.3863], ["O", 0.2522, 0.4609, 0.3543], ["Ta", 0.1617, 0.8811, 0.9105], ["O", 0.4584, 0.0067, 0.1844], ["O", 0.5904, 0.3114, 0.9912], ["O", 0.1266, 0.2759, 0.1496], ["Zn", 0.2812, 0.4963, 0.0395], ["O", 0.7393, 0.282, 0.7811], ["Ta", 0.7064, 0.2168, 0.9256], ["O", 0.5728, 0.7595, 0.2616], ["O", 0.9545, 0.213, 0.6393], ["Ta", 0.5337, 0.1196, 0.2894], ["O", 0.132, 0.7409, 0.9865], ["O", 0.8098, 0.8651, 0.4094], ["O", 0.7698, 0.4944, 0.226], ["Zn", 0.2455, 0.5596, 0.4843], ["Zn", 0.3724, 0.5701, 0.2779], ["Ta", 0.9827, 0.3205, 0.0388], ["Ta", 0.0461, 0.2245, 0.3026], ["O", 0.5892, 0.0929, 0.8943], ["O", 0.149, 0.9866, 0.0477], ["O", 0.4794, 0.3645, 0.7778], ["Zn", 0.0506, 0.1673, 0.7675], ["O", 0.3774, 0.3715, 0.0878], ["Zn", 0.84, 0.0154, 0.2936], ["Zn", 0.7634, 0.6184, 0.681], ["O", 0.0242, 0.6535, 0.246], ["O", 0.2603, 0.4379, 0.8922], ["Zn", 0.2485, 0.9742, 0.6713], ["Zn", 0.7767, 0.3251, 0.2691], ["O", 0.9922, 0.9036, 0.8956], ["O", 0.5248, 0.8615, 0.4791], ["Zn", 0.3161, 0.9442, 0.1186], ["Ta", 0.1461, 0.4384, 0.7818], ["O", 0.1682, 0.2907, 0.7141], ["O", 0.8648, 0.6808, 0.9956], ["O", 0.6348, 0.6294, 0.0791], ["O", 0.5066, 0.7355, 0.8981], ["O", 0.4627, 0.382, 0.497], ["Zn", 0.6944, 0.9655, 0.9031], ["O", 0.662, 0.7251, 0.6012], ["Ta", 0.5136, 0.7043, 0.516], ["O", 0.0152, 0.3959, 0.8828], ["Zn", 0.1916, 0.1295, 0.9488], ["O", 0.6838, 0.8555, 0.0389], ["O", 0.9059, 0.6267, 0.4695], ["Zn", 0.893, 0.5759, 0.1274], ["O", 0.1716, 0.2366, 0.4368], ["O", 0.9127, 0.2447, 0.1947], ["O", 0.3351, 0.914, 0.9484], ["Zn", 0.8938, 0.8644, 0.7699], ["O", 0.2288, 0.823, 0.7639], ["Zn", 0.0167, 0.6248, 0.6121], ["O", 0.1052, 0.6014, 0.7771], ["O", 0.3459, 0.1679, 0.9779], ["Zn", 0.4195, 0.8204, 0.7914], ["O", 0.9978, 0.448, 0.6109], ["Zn", 0.2088, 0.8227, 0.4208], ["O", 0.4207, 0.6989, 0.6557], ["O", 0.8231, 0.3125, 0.0088], ["O", 0.1433, 0.0897, 0.2745], ["O", 0.2549, 0.5911, 0.1612], ["O", 0.7258, 0.4642, 0.6314], ["Zn", 0.4586, 0.9939, 0.5563], ["Zn", 0.4277, 0.051, 0.879], ["Zn", 0.5392, 0.3722, 0.1386], ["Zn", 0.1153, 0.4913, 0.2511], ["O", 0.233, 0.8482, 0.2389], ["Ta", 0.9238, 0.7398, 0.3543], ["O", 0.4216, 0.9769, 0.7194], ["O", 0.8045, 0.0857, 0.9572], ["Zn", 0.6509, 0.8682, 0.3598], ["O", 0.2776, 0.9645, 0.5037], ["O", 0.0332, 0.1812, 0.95], ["Zn", 0.983, 0.6644, 0.8766], ["Zn", 0.5677, 0.8881, 0.15], ["Zn", 0.089, 0.3136, 0.5594], ["O", 0.0189, 0.3797, 0.3562], ["O", 0.731, 0.8265, 0.8244], ["Zn", 0.8484, 0.347, 0.6578], ["O", 0.6883, 0.5742, 0.8393], ["O", 0.0177, 0.4658, 0.1052]]}, "run_times": ["r²SCAN and HSE06 on the channel in our DFT code, 2 runs (3 to 12 atoms): 22 to 28 s each on 16 vCPUs (AMD EPYC, Intel Xeon).", "melt, quench and vibrations of the glass with PET-MAD, 6 runs (115 atoms): 2,824 to 3,117 s each on 4 vCPUs (AMD EPYC).", "r²SCAN relaxation of the glass in our DFT code, 6 runs (115 atoms): 147 to 1,244 s each on 16 vCPUs (AMD EPYC, Intel Xeon).", "levels of the glass in our DFT code, once with HSE06 and twice with dielectric-dependent PBE0, 6 runs (115 atoms): 307 to 850 s each on 16 vCPUs (AMD EPYC, Intel Xeon).", "melt and quench of the film with PET-MAD, 16 runs (150 atoms): 2,291 to 3,642 s each on 4 vCPUs (AMD EPYC).", "relaxation of the sheet on the film with PET-MAD and D3, 16 runs (186 atoms): 314 to 884 s each on 4 vCPUs (AMD EPYC, Intel Xeon).", "r²SCAN+rVV10 relaxation of the stack in our DFT code, 16 runs (186 atoms): 72 to 226 s each on 16 vCPUs (AMD EPYC, Intel Xeon)."]}